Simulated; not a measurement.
{"formula": "Na3Ca2MoO6", "space_group": "C2/m", "property": "Bader charges", "method": {"name": "r²SCAN+U (U = 2.7 eV on Mo), with Bader's analysis of the density", "program": "our DFT code", "known_error": "In our tests on over 100 crystals, our DFT code's and VASP's mean charges of an element differed by 0.01 e in the median, and by about 0.3 e at most, in perchlorates, where our DFT code's match a calculation with all the electrons."}, "notes": ["Sites are numbered by element in the order of the structure's list, and are given only where an element's atoms differ by 0.05 e or more.", "A Bader charge is not an oxidation state: in a salt it's usually smaller, and in an alloy it also counts how the atoms share the space.", "Our own script averages the atoms' charges, and gives any maximum of the density on a bond between two like atoms of a non-metal or metalloid to those atoms.", "The remaining notes are on the crystal's structure and ground state.", "The gap in r²SCAN+U may be too narrow, but a U on Mo or W can also open a gap in a crystal that is really a metal.", "r²SCAN+U can choose the wrong magnetic order, or give one to a crystal that really has none.", "A U can give moments to a compound with one d electron that really has none, as it does the metal SrVO₃, and VO₂, whose ions really pair."], "values": {"mean_charges_e": {"Na": 0.87, "Ca": 1.53, "Mo": 2.59, "O": -1.37}, "charges_of_unlike_sites_e": {"O1": -1.33, "O2": -1.4}, "mean_basin_volumes_Å3": {"Na": 8.3, "Ca": 11.4, "Mo": 9.6, "O": 15.7}}, "structure": {"cell": {"a": 5.689, "b": 9.881, "c": 5.72, "beta": 109.45}, "sites": [["Na", "2a", 0, 0, 0], ["Na", "4g", 0, 0.3333, 0], ["Ca", "4h", 0, 0.1698, 0.5], ["Mo", "2d", 0, 0.5, 0.5], ["O", "4i", 0.2864, 0, 0.7], ["O", "8j", 0.2216, 0.3519, 0.7167]], "relaxed_in": "r²SCAN+U (U = 2.7 eV on Mo)", "starting_structure": "a calculated one from the Alexandria database"}, "ground_state": {"method": "r²SCAN+U", "program": "our DFT code", "energy_above_hull_meV_per_atom": 2, "magnetic_order": "antiferromagnetic"}, "run_times": {"this_property": ["Our DFT code, r²SCAN+U single point with Bader charges (24 atoms, 147 k-points, spin-polarised): 62 s on 16 vCPUs (Intel Xeon)."]}}